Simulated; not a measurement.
{"formula": "Ba2Zn2As2O", "space_group": "C2/m", "property": "Bader charges", "method": {"name": "r²SCAN, with Bader's analysis of the density", "program": "our DFT code", "known_error": "In our tests on over 100 crystals, our DFT code's and VASP's mean charges of an element differed by 0.01 e in the median, and by about 0.3 e at most, in perchlorates, where our DFT code's match a calculation with all the electrons."}, "notes": ["A Bader charge is not an oxidation state: in a salt it's usually smaller, and in an alloy it also counts how the atoms share the space.", "Our own script averages the atoms' charges, and gives any maximum of the density on a bond between two like atoms of a non-metal or metalloid to those atoms.", "The remaining notes are on the crystal's structure and ground state.", "The gap of an oxide of Zn, Cd, In or tetravalent Sn in r²SCAN is often half the real one."], "structure": {"cell": {"a": 12.228, "b": 4.127, "c": 7.495, "beta": 122.56}, "sites": [["Ba", "4i", 0.4558, 0, 0.7148], ["Zn", "4i", 0.1906, 0, 0.081], ["As", "4i", 0.1907, 0, 0.7293], ["O", "2a", 0, 0, 0]], "relaxed_in": "r²SCAN", "starting_structure": "a calculated one, made by putting other elements into a structure from the Materials Project or the Crystallography Open Database and relaxing it with the learned potential PET-OMat"}, "values": {"mean_charges_e": {"Ba": 1.41, "Zn": 0.63, "As": -1.34, "O": -1.39}, "mean_basin_volumes_Å3": {"Ba": 26.1, "Zn": 14.1, "As": 32.2, "O": 14.6}}, "ground_state": {"method": "r²SCAN", "program": "our DFT code", "energy_above_hull_meV_per_atom": 0, "magnetic_order": "none"}, "run_times": {"this_property": ["Our DFT code, r²SCAN single point with Bader charges (7 atoms, 240 k-points): 13 s on 4 vCPUs (AMD EPYC)."]}}